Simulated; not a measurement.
{"formula": "BiAsTe3", "space_group": "P2_1/m", "property": "band gap", "method": {"name": "HSE06, without phonons or spin–orbit coupling, but for the values that name the coupling", "program": "dft", "known_error": "In our tests on 56 compounds of Tl, Pb or Bi, HSE06 without spin–orbit coupling missed the measured gap by 0.5 eV on average, and was usually too wide."}, "notes": ["HSE06's band edges were sought on its k-mesh, at points where the ground state's bands lie at or near their edges, and where its own levels pointed to a narrower gap. So a place that symmetry doesn't fix is usually taken from those bands, and is only rough.", "The change that spin–orbit coupling makes to the gap is from HSE06 made self-consistent with it.", "The gap with the coupling is the one to compare with measurement.", "In our tests on 16 gaps under 4 eV, HSE06 with the coupling was 0.2 eV narrower than measured on average, and it can be 1 eV narrower in an ionic crystal.", "Coordinates of k are in the reciprocal axes of the conventional cell.", "The remaining notes are on the crystal's structure and ground state.", "The ground state's two gaps alone don't show whether spin–orbit coupling has inverted the bands."], "caution": "Some of these results are doubtful; see the notes after them.", "values": {"band_gap_eV": 0.87, "gap_type": "indirect", "valence_top_at": "near k = (0, 0.27, 0)", "conduction_bottom_at": "zone-boundary point k = (0.5, 0, 0)", "least_direct_gap_eV": 1.13, "least_direct_gap_at": "near k = (0.32, 0.09, 0.32)", "band_gap_with_spin_orbit_eV": 0.39, "least_direct_gap_with_spin_orbit_eV": 0.53}, "structure": {"cell": {"a": 7.166, "b": 4.177, "c": 11.136, "beta": 99.86}, "sites": [["Bi", "2e", 0.1469, 0.25, 0.1446], ["As", "2e", 0.2701, 0.25, 0.4955], ["Te", "2e", 0.5454, 0.25, 0.3511], ["Te", "2e", 0.7371, 0.25, 0.0292], ["Te", "2e", 0.9538, 0.25, 0.6544]], "relaxed_in": "r²SCAN+rVV10", "starting_structure": "a calculated one from the Alexandria database"}, "ground_state": {"method": "r²SCAN+rVV10", "program": "dft", "energy_above_hull_meV_per_atom": 56, "band_gap_eV": 0.66, "band_gap_with_spin_orbit_eV": 0.28, "magnetic_order": "none"}, "notes_on_the_results": {"notes": ["In so narrow a gap the coupling may have inverted the bands, which this calculation doesn't check."]}, "run_times": {"this_property": ["HSE06 single point with band energies (10 atoms, 70 k-points, bands at 9 k-points): 37 s on 32 vCPUs (AMD EPYC).", "HSE06 single point with band energies, 2 runs (10 atoms, bands at 9 k-points): 21 s (12 k-points) and 33 s (30 k-points) on 16 vCPUs (AMD EPYC).", "HSE06+SOC single point with band energies, 5 runs (10 atoms, 30 k-points): from 4.5 min (bands at 4 k-points) to 9.1 min (bands at 20 k-points) on 16 vCPUs (AMD EPYC), summing to 34 min.", "Together these used 9.6 vCPU-hours."]}}